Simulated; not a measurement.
{"formula": "SrSeO3", "space_group": "P2_1/c", "property": "point defect", "of": {"defect": "Na on Sr's site"}, "method": {"name": "r²SCAN+rVV10 supercell at one k-point, searched from several starting structures in PBEsol, corrected for its size, and set against HSE06's band edges", "program": "VASP 6.6.1, with our DFT code for the band edges and the permittivity, and pydefect 0.10.1 for the correction", "known_error": "Twenty-four acceptors' levels were 0.26 eV from measured ones on average, and mostly too deep, and localised holes were up to 0.8 eV too deep; formation energies were 0.5 eV off for Schottky and Frenkel pairs, nearly all in halides, and a like calculation of neutral oxygen vacancies was 0.8 eV off."}, "notes": ["Charges from +1 to −1 were calculated, in a supercell of 80 atoms whose images lie 11.4 Å apart. There, at one mean-value k-point, away from Γ, VASP relaxed nine defect structures with PBEsol, and then, with r²SCAN+rVV10, the best at each charge that the defect held. A relaxation stops, often at its first step in the second functional, once it is predicted to gain under 4 meV more in the first or 8 meV in the second, and that gain is counted. One that runs out of steps may have up to 50 meV left. The size correction (after Kumagai and Oba) uses a static permittivity of 9.1 to 16.7 by axis.", "The remaining notes are on the crystal's structure and ground state.", "The gap in r²SCAN+rVV10 is typically 20 to 30% too narrow, by our tests."], "caution": "Some of these results are doubtful; see the notes after them.", "structure": {"cell": {"a": 5.706, "b": 6.486, "c": 8.132, "beta": 95.38}, "sites": [["Sr", "4e", 0.1454, 0.215, 0.1746], ["Se", "4e", 0.3424, 0.6927, 0.0823], ["O", "4e", 0.0966, 0.6584, 0.5973], ["O", "4e", 0.3539, -0.0628, 0.7657], ["O", "4e", 0.2296, 0.5087, 0.9479]], "relaxed_in": "r²SCAN+rVV10", "starting_structure": "a calculated one from the Alexandria database"}, "values": {"host_band_gap_eV": 5.89, "stable_charges": [0, -1], "further_charges_may_be_stable": true, "transition_levels": [{"charges": "0/-1", "above_valence_band_eV": 1.01, "below_conduction_band_eV": 4.87, "kind": "hole localised at the defect"}], "formation_energy_with_fermi_level_at_valence_band_top_eV": {"+1": 1.9, "0": 1.57, "-1": 2.58}, "formation_energy_with_fermi_level_in_mid_gap_eV": -0.36, "growth_for_these_energies": {"favours_the_defect": "most", "chemical_potentials_from_elements_at_0_K_eV": {"Na": -2.67, "Sr": -5.87}, "in_equilibrium_with": ["solid Sr₂(Se₂O₅)(SeO₃) (structure by analogy)", "solid Na₂SeO₃ from the Materials Project", "solid SrSeO₄ from the Materials Project"]}, "unpaired_electrons": {"0": 1, "-1": 0}}, "ground_state": {"method": "r²SCAN+rVV10", "program": "our DFT code", "energy_above_hull_meV_per_atom": 71, "magnetic_order": "none"}, "notes_on_the_results": {"notes": ["Aligned by the mean electrostatic potential, HSE06's valence-band top lies 0.63 eV below r²SCAN+rVV10's, and its conduction-band bottom 0.45 eV above r²SCAN+rVV10's, whose gap is 4.81 eV with the supercell's settings. Unless it is said below, a deep level stays put while those edges move, so its depth changes by that edge's shift.", "At the level (0/−1) the hole is localised on a pair of O that were 2.86 Å apart. Its energy is taken from the orbital that it empties, in the distorted cell with that orbital filled, since r²SCAN would spread it out, and moves with the valence-band top from r²SCAN to HSE06. In our tests holes that spread this far over their neighbours came out 0.2 to 0.3 eV too deep in a cell of the usual size. It isn't known whether the defect can turn positive, since no starting structure put a second hole into the first one's distortion.", "At a charge of −1, it has 7 O at 2.36 to 2.92 Å, where Sr had 8 O at 2.51 to 3.02 Å (of which 1 O is now 3.43 Å away). At a charge of 0 the defect has the localised hole. It is shared by two O, which close from 2.86 to 2.45 Å and hold 29% of its orbital each.", "At a charge of +1 it or the atoms near it can rearrange, but the best such structure that was found misses being stable by 0.33 eV where it comes nearest: it has 7 O at 2.40 to 2.76 Å, where Sr had 8 O at 2.51 to 3.02 Å (of which 1 O is now 3.34 Å away), and lies 0.4 Å off the site, and two O have formed a bond of 1.48 Å.", "The following capture's numbers are only for information, and aren't settled, since the carrier is loosely trapped, and in GaN such a one's emission came out 0.8 eV too low. At a charge of 0 the defect can capture an electron from the conduction-band bottom, which frees 4.87 eV. The atoms then move, by 4.9 amu^½ Å in mass-weighted distance, and give 0.97 eV to phonons, so the emission peaks at 3.90 eV. Of that relaxation, 0.39 eV is the correction for the cell's size, mostly for the ions' polarisation beyond it. The motion and its forces are only those within the cell. By the forces that set off that motion, the phonons' mean energy is 49 meV, and so the Huang–Rhys factor is 20. That makes the band 0.51 eV wide at half its height in the cold, and 0.60 eV at 300 K. The two states' parabolas cross 3.9 eV up, which is the classical barrier to capture without light. Any error in HSE06's gap passes into these energies.", "By this method a hole also traps itself in the perfect crystal, by 0.68 eV, so no more than the rest of its depth binds it to the defect.", "O₂ is taken as no richer than at 1000 K and 1 bar, and all else is at 0 K. With the Fermi level less than 3.30 eV below the conduction-band bottom its energy is below zero, so it would form until it had pushed the Fermi level back.", "Only the nearest neighbours are listed, so longer bonds may be left out. HSE06 often makes so wide a gap too narrow, by a few tenths of an eV or, in the widest, by over 2 eV, so levels may lie further from one edge or both than is given, and one just inside the true gap may be missed. The edges' error also passes into the formation energies of charged states, and of those with a shallow or localised carrier.", "The remaining notes are on the crystal's structure and ground state.", "The crystal's relaxation moved far from the starting structure.", "The crystal's strongest bonds, judged by their lengths, formed layers before its relaxation, and now form a three-dimensional network.", "The crystal lies 71 meV per atom above another structure of this formula, a measured one (COD 2213989) in space group P2_1/m."]}, "run_times": {"this_property": ["Our DFT code, r²SCAN single point (20 atoms, 36 k-points): 25 s on 4 vCPUs (Intel Xeon).", "Our DFT code, r²SCAN single point (20 atoms, 126 k-points): 17 s on 16 vCPUs (Intel Xeon).", "Our DFT code, r²SCAN single point with band energies (20 atoms, 36 k-points, bands at 94 k-points): 16 s on 16 vCPUs (Intel Xeon).", "Our DFT code, r²SCAN single point with band energies, 2 runs (20 atoms): 23 s (60 k-points, bands at 4 k-points) and 28 s (36 k-points, bands at 10 k-points) on 4 vCPUs (Intel Xeon).", "Our DFT code, HSE06 single point (20 atoms, 24 k-points): 51 s on 16 vCPUs (Intel Xeon).", "Our DFT code, r²SCAN DFPT Γ-point phonons, permittivity and Born charges with their ground state (20 atoms, 36 k-points, further k-points of its own for the field's response): 45 s on 16 vCPUs (Intel Xeon).", "pydefect, finite-size charge corrections, 19 runs: 2 to 3 s each on 4 vCPUs (AMD EPYC), summing to 42 s.", "Its runs, timed or not, include those on the perfect crystal, and any on an element, but not those behind its hull of competing phases."]}}